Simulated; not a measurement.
{"molecule": "FeO2", "what": "How iron dioxide ionises, takes up an electron and breaks into ions, in the gas", "formula": "FeO2", "about": "Each species is calculated as one molecule in vacuum, in its lowest form found. Molecules are chosen to fill series, and some have never been made.", "series": ["The ions of MO2, in the gas", "Ions by the loss of O from MO2, in the gas"], "method": {"program": "PySCF 2.15.1, with density fitting. Our own code converges most of its orbitals, by direct minimisation, moves the atoms, and does some of its sums in a faster order.", "structures": "Relaxed in ωB97X-D3(BJ) and def2-TZVP (def2-SVP on C and H past 12 atoms), with core potentials beyond Kr, and with diffuse s and p functions for an anion. Differences of its forces gave the harmonic vibrations. Hirshfeld's charges and spins rest on spherical, spin-restricted Hartree–Fock atoms in their ground configurations, with fractional fillings.", "search": "A neutral's shapes, conformers and spins were searched with the learned potential OrbMol-v2, and then with DFT. Each ion was relaxed in its likely spins, first in def2-SVP, from the neutral's structure, from forms that the potential proposed and, with up to 8 atoms, from stretched and bent ones. It's the lowest form that any start reached, even if its bonds changed. Other isomers weren't searched for, and may lie lower.", "energies": "Differences of single points on those structures, with all electrons and scalar relativity (X2C), in x2c-TZVPPall with diffuse s, p and d functions (on H, x2c-TZVPall with a diffuse s). Each electronic state is the lowest found in ωB97X-D3(BJ), and the other methods start from it. Open shells are unrestricted, and so is a singlet where that was found to lower it. The main method is ωB97M-V, whose VV10 term is added after convergence, and B2GP-PLYP is a double hybrid. Each species has the spin that is lowest in ωB97M-V, unless all three other functionals put another lower. PBE0, and r²SCAN more so, tend to spread a hole or an extra electron too widely, which makes such ions too stable. An anion counts only if it holds its electron, in ωB97M-V and at its own structure, since the energy of one that doesn't depends on the basis.", "CCSD(T)": "On BHandHLYP's determinant of the same state, in x2c-QZVPPall with diffuse s to f functions (on H, x2c-TZVPPall with diffuse s and p). The empty orbitals are cut to the natural ones with fillings over about 10⁻⁴, and MP2 adds the rest. The valence is correlated, with the outer core of groups 1 to 12 and the filled d shell of groups 13 and 14. It isn't extrapolated to a complete basis.", "shared_terms": "Every method's value includes the same spin–orbit shift, from two-component X2C with Boettger's screening, in a split-valence basis, with 30% exact and 70% non-collinear Slater exchange, whose spin part is scaled where a transition metal's spin would otherwise change. In tests that scaling itself lowered a state by up to 0.14 eV (2% of an ionisation energy), and which states had it isn't recorded. The shift can also miss much of a degenerate level's lowering, which matters most in small radicals of heavy metals. Adiabatic values and thresholds are for 0 K, with the same unscaled zero-point energies. Vertical ones have none. An affinity is positive where the anion lies below the neutral."}, "checks_against_measurements": ["On 24 measured vertical ionisation energies of transition metals' compounds (d⁰ and d¹⁰ halides and oxides, metallocenes and two carbonyls), ωB97M-V is off by a mean of 0.22 eV (2.3%), which passes the limit of 5% that was set beforehand, as do its trends. Its mean signed error is -0.7%, and its largest is 0.64 eV. Its differences between related molecules are 32% off, and 27 of the 30 that are clearly not zero have the right sign. The other methods' mean errors are PBE0-D3(BJ) 3.5% on 24, r²SCAN-D4 4.2% on 24, B2GP-PLYP-D3(BJ) 4.2% on 24, CCSD(T) 1.6% on 16.", "On 23 measured adiabatic ionisation energies of transition metals' compounds (small oxides, carbonyls, Cp compounds and three monofluorides), ωB97M-V is off by a mean of 0.22 eV (2.9%), which passes the limit of 5% that was set beforehand, as do its trends. It had no case like this one, so this counts as unchecked.", "On 36 measured adiabatic electron affinities of transition metals' compounds (mostly oxides and carbonyls, with only two halides), ωB97M-V is off by a mean of 0.20 eV (9.8%), which passes the limit of 12% that was set beforehand, as do its trends. Its mean signed error is -5.6%, and its largest is 0.82 eV. Its differences between related molecules are 32% off, and 71 of the 72 that are clearly not zero have the right sign. The other methods' mean errors are PBE0-D3(BJ) 9.5% on 36, r²SCAN-D4 10.7% on 36, B2GP-PLYP-D3(BJ) 18.5% on 36, CCSD(T) 4.9% on 30.", "On 14 measured vertical detachment energies (two thirds of them of metal halides' closed-shell anions), ωB97M-V is off by a mean of 0.13 eV (2.7%), but that is too few to judge. It gave no value for 1 more. Its mean signed error is -2.0%, and its largest is 0.22 eV. Its differences between related molecules are 17% off, and 5 of the 5 that are clearly not zero have the right sign. The other methods' mean errors are PBE0-D3(BJ) 11.1% on 14, r²SCAN-D4 15.0% on 14, B2GP-PLYP-D3(BJ) 5.4% on 14, CCSD(T) 1.2% on 14.", "On 16 measured thresholds of dissociative ionisation (of halomethanes, three hydrides and three carbonyls), ωB97M-V is off by a mean of 0.25 eV (2.1%), which passes the limit of 3% that was set beforehand, as do its trends. It had no case like this one, so this counts as unchecked.", "Vertical affinities and the other thresholds have no check of their own."], "check_of_the_search": "120 of these molecules, of up to 25 atoms, were drawn at random and calculated again from other starts, with twice the search. Of 63 main-group ones, 59 kept their ionisation energies and adiabatic affinity within 0.05 eV (about 0.5% of an ionisation energy), and in 1 a value changed by over 0.2 eV or only one search found the ion. Of 57 with a transition metal, 54 kept their ionisation energies and adiabatic affinity within 0.05 eV (about 0.5% of an ionisation energy), and in none a value changed by over 0.2 eV or only one search found the ion.", "check_in_a_second_code": "Psi4 1.11 repeated ωB97M-V's single points for 56 small molecules drawn at random, from its own first guess and with no search for the electronic state. Of 99 adiabatic ionisation energies and affinities, 88 agree within 0.02 eV (about 0.2% of an ionisation energy, or 1% of an affinity), and 9 differ by over 0.1 eV. In 8 of those Psi4's total energies are the higher, as they would be if it stopped in a higher state. The median difference is 0.3 meV. ", "doubts": ["Some of these results are doubtful; see the notes after them."], "ionisation": {"vertical_ionisation_energy": {"eV": {"ωB97M-V": 10.72, "PBE0-D3(BJ)": 10.72, "r²SCAN-D4": 10.65, "B2GP-PLYP-D3(BJ)": 11.42, "CCSD(T)": 10.75}, "agreement": "They agree on its sign, and span 0.77 eV (7% of ωB97M-V's).", "of_which_eV": {"spin–orbit": 0.0}}, "adiabatic_ionisation_energy": {"the_ion_is": "rearranged", "eV": {"ωB97M-V": 9.14, "PBE0-D3(BJ)": 9.43, "r²SCAN-D4": 10.6, "B2GP-PLYP-D3(BJ)": 9.73, "CCSD(T)": 10.33}, "agreement": "They agree on its sign, and span 1.46 eV (16% of ωB97M-V's).", "of_which_eV": {"zero-point": -0.01}}, "the_ion's_relaxation_from_the_neutral's_structure_in_ωB97M-V_eV": -1.56, "the_orbital_that_is_emptied_in_ωB97M-V": {"percent_on": {"O 2p": 88, "Fe 3d": 10}, "rms_radius_Å": 1.1, "without_that_electron_it_is_a": "quartet"}, "notes": ["FeO2⁺ has 1 new O–O contact at a bonding distance (1.30 Å).", "A spectrum is unlikely to show the adiabatic value, since that form is so unlike the neutral, and a barrier may lie between them.", "In the search's def2-SVP, the lowest form with the neutral's bonds is a sextet 0.9 eV higher, which may not be a minimum."]}, "attachment": {"vertical_electron_affinity": {"eV": {"ωB97M-V": 2.48, "PBE0-D3(BJ)": 2.28, "r²SCAN-D4": 2.21, "B2GP-PLYP-D3(BJ)": 2.43, "CCSD(T)": 2.2}, "agreement": "They agree on its sign, and span 0.28 eV (11% of ωB97M-V's).", "of_which_eV": {"spin–orbit": 0.0}}, "adiabatic_electron_affinity": {"eV": {"ωB97M-V": 2.8, "PBE0-D3(BJ)": 2.62, "r²SCAN-D4": 2.14, "B2GP-PLYP-D3(BJ)": 2.82, "CCSD(T)": 2.48}, "agreement": "They agree on its sign, and span 0.68 eV (24% of ωB97M-V's).", "of_which_eV": {"zero-point": 0.03, "spin–orbit": 0.0}}, "anion's_vertical_detachment_energy": {"eV": {"ωB97M-V": 3.23, "PBE0-D3(BJ)": 3.11, "r²SCAN-D4": 2.95, "B2GP-PLYP-D3(BJ)": 3.37, "CCSD(T)": 3.3}, "agreement": "They agree on its sign, and span 0.42 eV (13% of ωB97M-V's).", "of_which_eV": {"spin–orbit": 0.0}}, "the_ion's_relaxation_from_the_neutral's_structure_in_ωB97M-V_eV": -0.3, "the_extra_electron's_orbital_in_the_relaxed_anion_in_ωB97M-V": {"percent_on": {"O 2p": 89, "Fe 3d": 8}, "rms_radius_Å": 1.2, "without_that_electron_it_is_a": "quintet"}}, "breaking": {"a_threshold_is": "The least energy that an electron has to bring, for two parts at rest in their lowest forms. An ion can appear later than that, since no barrier or rate of breaking is calculated, and attachment happens only at the molecule's resonances, which aren't calculated either. A negative threshold means that the step gives out energy. To break a bond into neutrals or an ion pair, an electron usually has to excite the molecule first, which can take several eV more than the energy given. Only the breaks that are listed were calculated, and another, such as one within a ligand or the loss of H2 or HX, may need less.", "breaks": [{"parts": [{"species": "FeO", "name": "iron monoxide", "spins": {"FeO": "quintet", "FeO⁺": "sextet", "FeO⁻": "quartet"}, "in_ωB97M-V_eV": {"adiabatic ionisation energy": 8.66, "adiabatic electron affinity": 1.58}}, {"species": "O", "name": "oxygen atom", "spins": {"O": "triplet", "O⁺": "quartet", "O⁻": "doublet"}, "in_ωB97M-V_eV": {"adiabatic ionisation energy": 13.79, "adiabatic electron affinity": 1.47}}], "thresholds": [{"bond dissociation energy at 0 K": "FeO2 → FeO + O", "eV": {"ωB97M-V": 3.61, "PBE0-D3(BJ)": 3.75, "r²SCAN-D4": 4.6, "B2GP-PLYP-D3(BJ)": 4.26, "CCSD(T)": 4.35}, "agreement": "They agree on its sign, and span 0.99 eV (27% of ωB97M-V's).", "of_which_eV": {"zero-point": -0.08, "spin–orbit": 0.0}}, {"dissociative ionisation": "e⁻ + FeO2 → FeO⁺ + O + 2 e⁻", "eV": {"ωB97M-V": 12.27, "PBE0-D3(BJ)": 12.38, "r²SCAN-D4": 13.3, "B2GP-PLYP-D3(BJ)": 12.15, "CCSD(T)": 12.81}, "agreement": "They agree on its sign, and span 1.15 eV (9% of ωB97M-V's).", "of_which_eV": {"zero-point": -0.09, "spin–orbit": 0.0}, "dissociation_energy_of_FeO2⁺_into_these_in_ωB97M-V_eV": 3.13}, {"dissociative ionisation": "e⁻ + FeO2 → FeO + O⁺ + 2 e⁻", "eV": {"ωB97M-V": 17.4, "PBE0-D3(BJ)": 17.58, "r²SCAN-D4": 18.29, "B2GP-PLYP-D3(BJ)": 17.91, "CCSD(T)": 17.85}, "agreement": "They agree on its sign, and span 0.89 eV (5% of ωB97M-V's).", "of_which_eV": {"zero-point": -0.08, "spin–orbit": 0.0}, "dissociation_energy_of_FeO2⁺_into_these_in_ωB97M-V_eV": 8.26}, {"dissociative attachment": "e⁻ + FeO2 → FeO⁻ + O", "eV": {"ωB97M-V": 2.03, "PBE0-D3(BJ)": 2.37, "r²SCAN-D4": 3.22, "B2GP-PLYP-D3(BJ)": 2.38, "CCSD(T)": 2.84}, "agreement": "They agree on its sign, and span 1.19 eV (59% of ωB97M-V's).", "of_which_eV": {"zero-point": -0.09, "spin–orbit": -0.05}, "dissociation_energy_of_FeO2⁻_into_these_in_ωB97M-V_eV": 4.83}, {"dissociative attachment": "e⁻ + FeO2 → FeO + O⁻", "eV": {"ωB97M-V": 2.14, "PBE0-D3(BJ)": 2.39, "r²SCAN-D4": 3.11, "B2GP-PLYP-D3(BJ)": 2.89, "CCSD(T)": 2.96}, "agreement": "They agree on its sign, and span 0.97 eV (45% of ωB97M-V's).", "of_which_eV": {"zero-point": -0.08, "spin–orbit": 0.0}, "dissociation_energy_of_FeO2⁻_into_these_in_ωB97M-V_eV": 4.94}, {"ion pair": "e⁻ + FeO2 → FeO⁺ + O⁻ + e⁻", "eV": {"ωB97M-V": 10.8, "PBE0-D3(BJ)": 11.01, "r²SCAN-D4": 11.81, "B2GP-PLYP-D3(BJ)": 10.78, "CCSD(T)": 11.42}, "agreement": "They agree on its sign, and span 1.03 eV (10% of ωB97M-V's).", "of_which_eV": {"zero-point": -0.09, "spin–orbit": 0.0}}]}], "notes": ["In ωB97M-V the lowest dissociative ionisation here is e⁻ + FeO2 → FeO⁺ + O + 2 e⁻, at 12.27 eV. It's the lowest in the other methods too.", "In ωB97M-V the lowest dissociative attachment here is e⁻ + FeO2 → FeO⁻ + O, at 2.03 eV. Another is lower in r²SCAN-D4."]}, "structures": [{"species": "FeO2", "spin": "quintet", "⟨S²⟩_in_ωB97M-V": 6.06, "spins_relaxed": ["singlet", "triplet", "quintet"], "electronic_energies_of_other_low_spins_over_this_one_eV": {"triplet": {"ωB97M-V": 0.11, "PBE0-D3(BJ)": 0.21, "r²SCAN-D4": 0.12, "B2GP-PLYP-D3(BJ)": 1.38, "note": "This is a mixture of spins (⟨S²⟩ is 2.43 in ωB97M-V), so the pure triplet's gap may differ much."}}, "starts_relaxed": {"by the learned potential": 30, "by DFT": 15}, "in_ωB97X-D3(BJ)": {"parts": [{"part": "Fe", "count": 1, "Hirshfeld_charge_e": 0.64, "Hirshfeld_spin": 3.19}, {"part": "O", "count": 2, "distances_Å": {"Fe–O": 1.586}, "Hirshfeld_charge_e": -0.32, "Hirshfeld_spin": 0.41}], "angles_degrees": {"O–Fe–O": [118]}, "zero_point_energy_eV": 0.141, "harmonic_wavenumbers_cm⁻¹": "302 977 999", "atoms_Å": "Fe 0.000 0.000 0.000; O -0.228 -1.563 0.146; O 1.277 0.627 0.702"}}, {"species": "FeO2⁺", "spin": "quartet", "⟨S²⟩_in_ωB97M-V": 4.71, "spins_relaxed": ["doublet", "quartet", "sextet"], "starts_relaxed": {"by the learned potential": 54, "by DFT": 10}, "in_ωB97X-D3(BJ)": {"parts": [{"part": "Fe", "count": 1, "Hirshfeld_charge_e": 1.01, "Hirshfeld_spin": 3.56}, {"part": "O", "count": 2, "distances_Å": {"Fe–O": 1.92}, "Hirshfeld_charge_e": -0.01, "Hirshfeld_spin": -0.28}], "angles_degrees": {"O–Fe–O": [39]}, "zero_point_energy_eV": 0.132, "harmonic_wavenumbers_cm⁻¹": "360 502 1270", "atoms_Å": "Fe 0.000 0.000 0.000; O 0.798 -1.522 0.858; O 1.514 -0.465 1.089"}}, {"species": "FeO2⁻", "spin": "sextet", "⟨S²⟩_in_ωB97M-V": 8.78, "spins_relaxed": ["doublet", "quartet", "sextet"], "electronic_energies_of_other_low_spins_over_this_one_eV": {"quartet": {"ωB97M-V": 0.02, "PBE0-D3(BJ)": 0.09, "r²SCAN-D4": -0.13, "B2GP-PLYP-D3(BJ)": 0.47}, "doublet": {"ωB97M-V": 0.24, "PBE0-D3(BJ)": 0.54, "r²SCAN-D4": 0.05, "B2GP-PLYP-D3(BJ)": 0.07}}, "starts_relaxed": {"by the learned potential": 54, "by DFT": 21}, "in_ωB97X-D3(BJ)": {"parts": [{"part": "Fe", "count": 1, "Hirshfeld_charge_e": 0.29, "Hirshfeld_spin": 4.07}, {"part": "O", "count": 2, "distances_Å": {"Fe–O": 1.695}, "Hirshfeld_charge_e": -0.64, "Hirshfeld_spin": 0.47}], "angles_degrees": {"O–Fe–O": [157]}, "zero_point_energy_eV": 0.113, "harmonic_wavenumbers_cm⁻¹": "139 805 881", "atoms_Å": "Fe 0.000 0.000 0.000; O 0.135 1.128 -1.258; O -0.439 -1.461 0.740"}}], "notes_on_the_results": {"doubts": ["ωB97M-V's adiabatic electron affinity is 0.44 eV (19%) above the measured value that our check had for this molecule. CCSD(T) is within 0.12 eV of it.", "ωB97M-V is 1.18 eV from CCSD(T) for the adiabatic ionisation energy (and over 0.35 eV for 6 thresholds), so the main value is unsure.", "CCSD(T) is unsure, since its triples move it by 1.23 eV for the adiabatic ionisation energy (and over 0.6 eV for 6 thresholds).", "The double hybrid lies 0.70 eV outside the other functionals' range for the vertical ionisation energy. Either side may be wrong, as where one determinant describes a species badly.", "The triplet of FeO2 lies too close to its quintet to be sure of its spin.", "In ωB97M-V, FeO2⁺ is a mixture of spins (⟨S²⟩ is 4.71, against 3.75 for a pure quartet), and no energy is corrected for that.", "The run of FeO2⁺ with spin–orbit coupling didn't converge in its own spin, so its values lack that shift.", "The methods disagree on the spin of FeO2⁻: the quartet is lower in r²SCAN-D4, by up to 0.13 eV. The relaxed FeO2⁻ is taken as the sextet in every method.", "In ωB97M-V, FeO⁻ is a mixture of spins (⟨S²⟩ is 4.30, against 3.75 for a pure quartet), and no energy is corrected for that.", "In ωB97M-V, FeO2⁺ at the neutral's structure is a mixture of spins (⟨S²⟩ is 4.39, against 3.75 for a pure quartet), and no energy is corrected for that.", "In ωB97M-V, FeO2 at the anion's structure is a mixture of spins (⟨S²⟩ is 6.71, against 6.00 for a pure quintet), and no energy is corrected for that."]}, "run_times": ["search over shapes, conformers and spins, with the learned potential OrbMol-v2, 2 runs (2 to 3 atoms): 13 to 14 s each on 4 vCPUs (AMD EPYC).", "ωB97X-D3(BJ) relaxations of a neutral species, with its vibrations, and its single points in four functionals and with spin–orbit coupling, and its ions at that structure, its Hartree–Fock orbitals and its dipole in small fields, in PySCF, 3 runs (1 to 3 atoms): 36 to 555 s each on 4 vCPUs (AMD EPYC).", "CCSD(T) in a quadruple-zeta basis, in PySCF, 9 runs (2 to 3 atoms): 42 to 272 s each on 8 vCPUs (AMD EPYC, Intel Xeon).", "search over the ions' shapes, conformers and spins, with the learned potential OrbMol-v2 (3 atoms): 29 s on 4 vCPUs (AMD EPYC).", "ωB97X-D3(BJ) relaxations of a cation, with its vibrations, and its single points in four functionals and with spin–orbit coupling, in PySCF, 3 runs (1 to 3 atoms): 7 to 355 s each on 4 vCPUs (AMD EPYC).", "ωB97X-D3(BJ) relaxations of an anion, with its vibrations, and its single points in four functionals and with spin–orbit coupling, in PySCF, 3 runs (1 to 3 atoms): 10 to 755 s each on 4 vCPUs (AMD EPYC).", "CCSD(T) in a quadruple-zeta basis, in PySCF, 3 runs (1 atoms): 5 to 10 s each on 4 vCPUs (AMD EPYC)."]}